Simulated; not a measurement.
{"formula": "Ag9Ge2O8(NO3)", "space_group": "P1", "property": "band gap under pressure", "method": {"name": "r²SCAN, from cells of slightly less and more volume with the shape and atoms relaxed, at 0 K", "program": "dft", "known_error": "In our tests of r²SCAN on nine mostly stiff crystals without moments, the gap's dE/d ln V was on average 1.0 eV from the measured one and its dE/dP 7 meV per GPa, though a soft crystal's error per GPa can be many times that."}, "notes": ["The remaining notes are on the crystal's structure and ground state.", "r²SCAN puts Cu's and Ag's filled d levels too high, so such a compound's gap is typically 0.8 to 1.5 eV too narrow, and can close."], "caution": "Some of these results are doubtful; see the notes after them.", "values": {"gap_slope_with_pressure_meV_per_GPa": 11.5, "gap_slope_with_log_volume_eV": -0.71, "least_direct_gap_slope_with_log_volume_eV": -0.51, "hydrostatic_bulk_modulus_GPa": 61.5}, "structure": {"cell": {"a": 5.896, "b": 6.837, "c": 8.711, "alpha": 104.26, "beta": 96.88, "gamma": 98.97}, "sites": [["Ag", "1a", 0, 0, 0], ["Ag", "1a", 0.0235, 0.5895, 0.0399], ["Ag", "1a", 0.1722, 0.3197, 0.666], ["Ag", "1a", 0.2872, 0.8272, 0.6803], ["Ag", "1a", 0.2897, 0.5023, 0.3967], ["Ag", "1a", 0.5108, 0.8052, 0.0177], ["Ag", "1a", 0.7231, 0.0848, 0.6505], ["Ag", "1a", 0.7349, 0.7635, 0.3556], ["Ag", "1a", 0.8439, 0.271, 0.3748], ["Ge", "1a", 0.2724, 0.9788, 0.3395], ["Ge", "1a", 0.7464, 0.612, 0.7003], ["N", "1a", 0.5091, 0.3109, 0.0326], ["O", "1a", 0.1065, 0.7268, 0.2985], ["O", "1a", 0.1095, 0.1319, 0.2544], ["O", "1a", 0.3482, 0.0837, 0.5486], ["O", "1a", 0.3757, 0.191, 0.9115], ["O", "1a", 0.4357, 0.4556, 0.1197], ["O", "1a", 0.4856, 0.6201, 0.78], ["O", "1a", 0.5333, 0.9744, 0.2599], ["O", "1a", 0.6717, 0.5097, 0.4913], ["O", "1a", 0.7144, 0.2881, 0.0667], ["O", "1a", 0.9051, 0.4559, 0.7854], ["O", "1a", 0.9143, 0.864, 0.7428]], "relaxed_in": "r²SCAN", "starting_structure": "a calculated one from the Materials Project"}, "ground_state": {"method": "r²SCAN", "program": "dft", "energy_above_hull_meV_per_atom": 3, "band_gap_eV": 0.39, "magnetic_order": "none"}, "notes_on_the_results": {"notes": ["With 1% less and more volume (steps of 0.01 in ln V), and the shape and atoms relaxed, the pressure changes by +0.63 and −0.60 GPa, which is a bulk modulus of 61.5 GPa. Each 1% of volume changes a by 0.04%, b by 0.60% and c by 0.58%, and the angles too.", "The r²SCAN gap changes by +7 meV when squeezed and by −7 meV when stretched, so dE/d ln V is −0.71 eV and dE/dP is 11.5 meV per GPa.", "The least direct gap changes by +5 meV when squeezed and by −5 meV when stretched, so its dE/d ln V is −0.51 eV and its dE/dP is 8.4 meV per GPa.", "A slope of under 1 eV in the volume is within the method's error, so even its sign is unsure."]}, "run_times": {"this_property": ["r²SCAN relaxation in a fixed cell, 11 runs (23 atoms, 140 k-points): from 42 s (3 steps) to 5.3 min (6 steps) on 16 vCPUs, summing to 23 min.", "r²SCAN single point with band energies, 3 runs (23 atoms, 80 k-points, bands at 77 k-points): 26 to 77 s each on 16 vCPUs, summing to 2.2 min.", "Together these used 6.8 vCPU-hours."]}}